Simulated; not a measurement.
{"formula": "K2LiInAs2", "space_group": "Cmce", "property": "spin–orbit splittings at the band edges", "method": {"name": "r²SCAN with spin–orbit coupling", "program": "dft", "known_error": "In our tests on 11 semiconductors with no atom heavier than tellurium, r²SCAN's split-off energies were typically 5% under the measured ones (in Carrier and Wei, arXiv:cond-mat/0403409), while its gaps are usually too narrow, and its spin splittings have had only one test against measurement (Sakano et al., arXiv:1205.3005)."}, "notes": ["The bands, and so the gap, were made self-consistent with spin–orbit coupling, with no atom moved.", "The crystal has an inversion, which with time reversal keeps every level twofold, so no band's spins are split.", "Coordinates of k are in the reciprocal axes of the conventional cell.", "The remaining notes are on the crystal's structure and ground state.", "The gap in r²SCAN+rVV10 is typically 20 to 30% too narrow, by our tests."], "structure": {"cell": {"a": 12.818, "b": 15.461, "c": 6.367}, "sites": [["K", "8e", 0.25, 0.1766, 0.25], ["K", "8f", 0, 0.1741, 0.7263], ["Li", "8d", 0.3805, 0, 0], ["In", "8d", 0.1319, 0, 0], ["As", "8e", 0.25, 0.3987, 0.25], ["As", "8f", 0, 0.0984, 0.2312]], "relaxed_in": "r²SCAN+rVV10", "starting_structure": "a measured one from the Crystallography Open Database"}, "values": {"r²SCAN_gap_without_the_coupling_eV": 1.21, "r²SCAN_gap_with_the_coupling_eV": 1.15, "valence_top_at": "zone-boundary point k = (0, 1, 0)", "conduction_bottom_at": "Γ", "valence_spin_splitting_meV": 0, "valence_spin_splitting_coefficient_α_eV_Å": 0, "conduction_spin_splitting_meV": 0, "conduction_spin_splitting_coefficient_α_eV_Å": 0}, "ground_state": {"method": "r²SCAN+rVV10", "program": "dft", "energy_above_hull_meV_per_atom": 0, "magnetic_order": "none"}, "notes_on_the_results": {"notes": ["Without the coupling, neither edge is a threefold level that lies clear of the other bands, so no split-off energy is given."]}, "run_times": {"this_property": ["r²SCAN single point (24 atoms, 16 k-points): 22 s on 4 vCPUs (AMD EPYC).", "r²SCAN single point (24 atoms, 72 k-points): 12 s on 16 vCPUs (AMD EPYC).", "r²SCAN single point with band energies (24 atoms, 16 k-points, bands at 31 k-points): 12 s on 16 vCPUs (AMD EPYC).", "r²SCAN single point with band energies, 3 runs (24 atoms, 16 k-points): from 27 s (bands at 9 k-points) to 31 s (bands at 5 k-points) on 4 vCPUs (AMD EPYC), summing to 86 s.", "r²SCAN+SOC single point with band energies (24 atoms, 16 k-points, with a search for the band edges over many further k-points): 31 s on 16 vCPUs (AMD EPYC).", "Together these used 22 vCPU-minutes."]}}